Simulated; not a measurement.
{"formula": "La3Si4", "space_group": "Immm", "property": "Bader charges", "method": {"name": "r²SCAN, with Bader's analysis of the density", "program": "our DFT code", "known_error": "In our tests on over 100 crystals, our DFT code's and VASP's mean charges of an element differed by 0.01 e in the median, and by about 0.3 e at most, in perchlorates, where our DFT code's match a calculation with all the electrons."}, "notes": ["Sites are numbered by element in the order of the structure's list, and are given only where an element's atoms differ by 0.05 e or more.", "A Bader charge is not an oxidation state: in a salt it's usually smaller, and in an alloy it also counts how the atoms share the space.", "Our own script averages the atoms' charges, and gives any maximum of the density on a bond between two like atoms of a non-metal or metalloid to those atoms.", "Electrons between the atoms, as in an electride, count as an atom's unless the density has a maximum there."], "caution": "The crystal's structure or ground state is in some doubt; see the notes after the results.", "structure": {"cell": {"a": 4.01, "b": 4.579, "c": 18.288}, "sites": [["La", "2a", 0, 0, 0], ["La", "4j", 0.5, 0, 0.1823], ["Si", "4i", 0, 0, 0.4352], ["Si", "4j", 0.5, 0, 0.3603]], "relaxed_in": "r²SCAN", "starting_structure": "a calculated one from the Alexandria database"}, "values": {"mean_charges_e": {"La": 1.27, "Si": -0.95}, "charges_of_unlike_sites_e": {"La1": 1.38, "La2": 1.21, "Si1": -0.86, "Si2": -1.04}, "mean_basin_volumes_Å3": {"La": 24.4, "Si": 23.7}}, "ground_state": {"method": "r²SCAN", "program": "our DFT code", "energy_above_hull_meV_per_atom": 0, "magnetic_order": "ferromagnetic", "kind_of_order_is_decided_in_this_method": false}, "notes_on_the_results": {"notes": ["The remaining notes are on the crystal's structure and ground state.", "The magnetic order is undecided, since a rougher run with opposed spins, which are slight within the atomic spheres, ended near or below parallel spins and wasn't followed up. DFT often gives a metal weak moments that the real one lacks, so this one's may not be real."]}, "run_times": {"this_property": ["Our DFT code, r²SCAN single point with Bader charges (7 atoms, 512 k-points, spin-polarised): 26 s on 16 vCPUs (AMD EPYC)."]}}